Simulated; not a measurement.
{"reaction": "[In(NEt2)3]2 → 2 In(NEt2)3", "what": "Splitting the dimer of tris(diethylamido)indium, in the gas", "ligands": {"NEt2": "diethylamido"}, "about": "Each species is calculated as one uncharged molecule in vacuum, in its lowest form found, whatever its form in a real solid, liquid or vapour. Molecules are chosen to fill series, and some have never been made.", "series": ["Splitting the dimer of M(NEt2)3, in the gas", "Splitting the dimer of InZ3, in the gas"], "method": {"program": "The DFT code, in Gaussian basis sets, with all electrons and scalar relativity (X2C).", "structures": "Shapes, conformers and spins were searched with the learned potential OrbMol-v2. The lowest few of each spin were then relaxed in PBE0-D3(BJ), which also gave the harmonic vibrations. That used x2c-TZVPPall on C and H, and the energies' basis on other atoms.", "energies": "Single points on those structures, each with a search for lower electronic states, in x2c-TZVPPall (quadruple zeta from K on) with added diffuse functions, and with no counterpoise correction. Open shells are unrestricted, and so is a singlet where that lowers it. Each species has the spin that is lowest in ωB97M-V, which is the main method. ωB97M(2) is a double hybrid.", "thermal_terms": "An ideal gas at 1 bar, of rigid rotors with PBE0-D3(BJ)'s unscaled harmonic vibrations. The entropy of modes under about 100 cm⁻¹ is damped by Grimme's formula. Only one conformer counts, so entropies and free energies of floppy molecules are rough. All the methods share these terms, and the spin–orbit shift.", "charges_and_bond_orders": "Intrinsic charges and spin populations come from the DFT code's own form of intrinsic atomic orbitals, and bond orders are Wiberg–Mayer indices in similar orbitals.", "spin_orbit_coupling": "Its shift is that of self-consistent two-component PBE0, in a triple-zeta basis with spin–orbit core potentials on heavy atoms. A light degenerate radical has its first-order lowering instead, and a free F, Cl or Br atom has its hydride's shift plus that lowering (an atom's from the DFT code's built-in PBE atom)."}, "check_against_measurements": "This reaction counts as unchecked, as the check had too few cases like it. On 20 measured enthalpies of splitting dimers (halides of Li, Na, K, Al, Ga, In, Sn and Fe, and Al2Me6), ωB97M-V is off by a mean of 5 kJ/mol (3.1%), and passes the marks that were set beforehand.", "check_of_the_search": "Of 139 random reactions that were searched again, with 2.5 times the effort and other random starts, 0 of 263 species and 2 of 32 saddles came out over 4 kJ/mol lower. The largest fall in a barrier was 41 kJ/mol (13%). The reaction enthalpies moved by a mean of 0.1 kJ/mol (0.04%). That leaves out 1 whose repeat hadn't ended.", "products_less_reactants": {"enthalpy_at_298_K_kJ_per_mol": {"ωB97M-V": 190.2, "PBE0-D3(BJ)": 172.3, "r²SCAN-D4": 167.4, "ωB97M(2)": 185.5}, "agreement": "The 4 values agree on its sign. They span 23 kJ/mol, or 12% of ωB97M-V's.", "its_parts_kJ_per_mol": {"ωB97M-V electronic energy": 203.8, "spin–orbit shift": -0.2, "PBE0-D3(BJ) zero-point energy": -17.6, "heating to 298 K": 4.1}, "PBE0-D3(BJ)_entropy_at_298_K_J_per_mol_K": 275, "ωB97M-V_Gibbs_energy_at_1_bar_kJ_per_mol": {"298 K": 108, "500 K": 56, "700 K": 6}, "D3(BJ)_dispersion's_part_of_PBE0's_value_kJ_per_mol": 83.8}, "ceilings_on_the_rate": {"method": "A rough ceiling, as no path was searched: the equilibrium constant, times the rate at which the two products would rejoin if every collision of hard spheres 5 Å across did so, and at most kT/h. A barrier to rejoining, a change of spin or the need to line up makes the real rate lower, perhaps by powers of ten. It's the forward rate alone, in the high-pressure limit, so a small molecule at a reactor's pressure can be far slower, and a surface far faster. The rates aren't checked against measurements, and an error of 10 kJ/mol changes one 8-fold at 300 °C. The methods share their entropies, whose error can be tenfold too, and isn't in the spread.", "200 °C": {"log10_of_the_rate_per_s": {"ωB97M-V": 2.3, "PBE0-D3(BJ)": 4.2, "r²SCAN-D4": 4.8, "ωB97M(2)": 2.8}, "spread_across_methods_in_powers_of_ten": 2.5, "in_ωB97M-V": {"set_by": "the products' parting", "ΔH_kJ_per_mol": 188, "log10_of_the_prefactor_of_exp(−ΔH/RT)_per_s": 23.0}}, "300 °C": {"log10_of_the_rate_per_s": {"ωB97M-V": 5.7, "PBE0-D3(BJ)": 7.4, "r²SCAN-D4": 7.8, "ωB97M(2)": 6.2}, "spread_across_methods_in_powers_of_ten": 2.1, "in_ωB97M-V": {"set_by": "the products' parting", "ΔH_kJ_per_mol": 186, "log10_of_the_prefactor_of_exp(−ΔH/RT)_per_s": 22.7}}, "400 °C": {"log10_of_the_rate_per_s": {"ωB97M-V": 8.1, "PBE0-D3(BJ)": 9.5, "r²SCAN-D4": 9.9, "ωB97M(2)": 8.5}, "spread_across_methods_in_powers_of_ten": 1.8, "in_ωB97M-V": {"set_by": "the products' parting", "ΔH_kJ_per_mol": 185, "log10_of_the_prefactor_of_exp(−ΔH/RT)_per_s": 22.5}}}, "species": [{"species": "[In(NEt2)3]2", "name": "tris(diethylamido)indium dimer", "formula": "C24H60In2N6", "spin": "singlet", "starts_relaxed": {"by the learned potential": 88, "by DFT, until clearly higher": 3}, "in_PBE0-D3(BJ)": {"bonds_to_the_centre": [{"ligand": "NEt2", "count": 2, "distances_Å": {"In–N": 2.063}, "bond_order": 0.79, "relaxed_force_constant_N_per_m": 240, "ligand's_intrinsic_charge_e": -0.39}, {"ligand": "NEt2", "count": 2, "binds": "bridging", "distances_Å": {"In–N": [2.236, 2.259]}, "sum_of_those_bonds'_orders": 1.03, "ligand's_intrinsic_charge_e": -0.22}, {"ligand": "NEt2", "count": 2, "distances_Å": {"In–N": 2.084}, "bond_order": 0.76, "relaxed_force_constant_N_per_m": 204, "ligand's_intrinsic_charge_e": -0.36}], "angles_degrees": {"N–In–N": [85, 109, 113, 114, 115, 118]}, "distance_between_the_centres_Å": 3.307, "bond_order_between_the_centres": 0.04, "centre's_charge_e": {"intrinsic": 0.96, "Bader": 1.65}, "dipole_moment_D": 0.33, "highest_filled_level_eV": -5.36, "orbital_gap_eV": 5.12, "zero_point_energy_kJ_per_mol": 2192.3, "entropy_at_298_K_J_per_mol_K": 1071, "strongest_harmonic_infrared_bands_[cm⁻¹,km/mol]": [[1222, 170], [2949, 214], [3002, 193], [3107, 178], [3120, 247]], "atoms_Å": "In 0.000 0.000 0.000; C -3.197 0.595 2.517; C -1.919 1.237 1.991; N -0.785 0.346 1.876; C -0.397 -0.299 3.104; C 0.034 0.646 4.218; H -3.085 0.242 3.544; H -3.490 -0.256 1.900; H -4.015 1.319 2.509; H -1.684 2.106 2.626; H -2.130 1.649 1.002; H -1.199 -0.948 3.495; H 0.430 -0.982 2.897; H 0.846 1.296 3.884; H 0.377 0.082 5.089; H -0.789 1.285 4.544; C 4.068 0.688 1.782; C 2.590 0.716 1.440; N 2.243 0.258 0.083; C 2.835 1.180 -0.897; C 2.421 0.910 -2.324; H 4.205 0.958 2.831; H 4.650 1.391 1.185; H 4.482 -0.313 1.642; H 2.054 0.098 2.159; H 2.204 1.735 1.576; H 3.927 1.144 -0.828; H 2.557 2.204 -0.617; H 2.703 -0.097 -2.636; H 2.922 1.614 -2.992; H 1.343 1.026 -2.455; C -3.360 0.023 -1.306; C -2.126 0.271 -2.167; N -1.031 0.971 -1.529; C -1.305 2.386 -1.406; C -0.186 3.156 -0.741; H -4.146 -0.473 -1.882; H -3.115 -0.618 -0.455; H -3.774 0.953 -0.912; H -2.426 0.841 -3.059; H -1.772 -0.692 -2.544; H -2.240 2.597 -0.859; H -1.463 2.797 -2.416; H -0.001 2.796 0.278; H -0.440 4.214 -0.662; H 0.739 3.072 -1.313; In 2.689 -1.912 -0.223; C 5.847 -2.832 1.523; C 4.582 -3.663 1.336; N 3.337 -2.934 1.456; C 2.967 -2.640 2.820; C 2.428 -3.840 3.590; H 5.858 -2.327 2.491; H 5.924 -2.070 0.743; H 6.740 -3.460 1.466; H 4.597 -4.491 2.057; H 4.626 -4.139 0.354; H 3.807 -2.208 3.388; H 2.199 -1.863 2.828; H 1.549 -4.253 3.092; H 2.149 -3.553 4.608; H 3.171 -4.636 3.665; C -1.482 -3.066 0.978; C 0.016 -3.015 0.742; N 0.456 -2.151 -0.368; C -0.066 -2.685 -1.635; C 0.496 -2.008 -2.863; H -1.692 -3.686 1.852; H -2.024 -3.496 0.135; H -1.875 -2.067 1.178; H 0.502 -2.674 1.656; H 0.394 -4.031 0.566; H -1.158 -2.608 -1.648; H 0.155 -3.760 -1.672; H 0.274 -0.940 -2.869; H 0.047 -2.441 -3.759; H 1.579 -2.132 -2.931; C 5.323 -1.269 -3.600; C 5.002 -1.510 -2.130; N 3.835 -2.339 -1.910; C 4.094 -3.720 -2.252; C 2.955 -4.652 -1.900; H 6.176 -0.594 -3.700; H 5.577 -2.197 -4.115; H 4.467 -0.823 -4.111; H 4.852 -0.537 -1.653; H 5.897 -1.943 -1.647; H 5.018 -4.084 -1.764; H 4.282 -3.810 -3.331; H 2.722 -4.621 -0.829; H 3.214 -5.684 -2.141; H 2.054 -4.395 -2.458"}}, {"species": "In(NEt2)3", "name": "tris(diethylamido)indium", "formula": "C12H30InN3", "spin": "singlet", "starts_relaxed": {"by the learned potential": 48, "by DFT, until clearly higher": 2}, "in_PBE0-D3(BJ)": {"bonds_to_the_centre": [{"ligand": "NEt2", "count": 2, "distances_Å": {"In–N": 2.035}, "bond_order": 0.89, "relaxed_force_constant_N_per_m": 243, "ligand's_intrinsic_charge_e": -0.32}, {"ligand": "NEt2", "count": 1, "distances_Å": {"In–N": 2.055}, "bond_order": 0.81, "relaxed_force_constant_N_per_m": 213, "ligand's_intrinsic_charge_e": -0.33}], "angles_degrees": {"N–In–N": [111, 124, 125]}, "centre's_charge_e": {"intrinsic": 0.97, "Bader": 1.59}, "dipole_moment_D": 0.62, "highest_filled_level_eV": -5.47, "orbital_gap_eV": 5.03, "zero_point_energy_kJ_per_mol": 1087.4, "entropy_at_298_K_J_per_mol_K": 673, "strongest_harmonic_infrared_bands_[cm⁻¹,km/mol]": [[1204, 168], [2914, 206], [2967, 282], [2979, 161], [3105, 215]], "atoms_Å": "In 0.000 0.000 0.000; C -1.259 -3.523 0.559; C -0.354 -2.634 1.404; N 0.591 -1.831 0.662; C 1.633 -2.590 0.013; C 2.810 -1.724 -0.386; H -1.871 -2.919 -0.116; H -1.932 -4.107 1.192; H -0.681 -4.223 -0.047; H 0.199 -3.266 2.115; H -0.983 -1.972 2.007; H 1.278 -3.142 -0.873; H 1.980 -3.361 0.719; H 3.590 -2.321 -0.863; H 3.238 -1.235 0.492; H 2.510 -0.947 -1.096; C -0.184 -1.195 -2.982; C 0.053 0.298 -3.031; N 0.560 0.835 -1.792; C 0.777 2.259 -1.868; C 1.475 2.807 -0.642; H -0.516 -1.567 -3.952; H -0.962 -1.458 -2.256; H 0.726 -1.730 -2.706; H 0.777 0.514 -3.832; H -0.883 0.800 -3.338; H -0.161 2.820 -2.034; H 1.399 2.465 -2.752; H 0.865 2.677 0.258; H 1.668 3.875 -0.746; H 2.431 2.301 -0.485; C 0.230 1.895 3.321; C -0.753 0.846 2.813; N -1.110 0.962 1.419; C -1.900 2.125 1.097; C -2.635 1.970 -0.220; H -0.162 2.906 3.194; H 1.177 1.830 2.779; H 0.438 1.750 4.384; H -1.668 0.895 3.423; H -0.322 -0.145 2.985; H -2.638 2.273 1.899; H -1.310 3.057 1.063; H -3.234 2.854 -0.443; H -1.935 1.836 -1.051; H -3.297 1.102 -0.188"}}], "notes_on_the_results": {"remarks": ["The dimer is bridged by 2 NEt2."]}, "run_times": ["search over shapes, conformers and spins, with the learned potential OrbMol-v2, 2 runs (46 to 92 atoms): 957 to 5,008 s each on 4 vCPUs (AMD EPYC).", "PBE0-D3(BJ) relaxations and vibrations, in the DFT code (92 atoms): 223 s on one H200.", "single points in four functionals, with PBE0's charges and bond orders, in the DFT code (92 atoms): 93 s on one H200.", "PBE0-D3(BJ) relaxations and vibrations, in the DFT code (46 atoms): 839 s on 16 vCPUs (Intel Xeon).", "single points in four functionals, with PBE0's charges and bond orders, in the DFT code (46 atoms): 462 s on 16 vCPUs (AMD EPYC).", "PBE0 single points without and with spin–orbit coupling, in the DFT code (92 atoms): 93 s on 32 vCPUs (AMD EPYC).", "PBE0 single points without and with spin–orbit coupling, in the DFT code (46 atoms): 46 s on 16 vCPUs (AMD EPYC)."]}